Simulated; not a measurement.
{"formula": "NaBaPdF6", "space_group": "C2", "property": "effective masses", "method": {"name": "r²SCAN without spin–orbit coupling or phonons, as the bare bands' conductivity masses, averaged over each edge's carriers at 300 K", "program": "The DFT code and BoltzTraP2 26.3.1"}, "notes": ["A carrier's mass is the harmonic mean over directions.", "The distance to the next band is the least at one k-point, among the states within 0.1 eV of the edge.", "A density-of-states mass is that of one band with both spins which would hold as many carriers.", "The moments are held in their order, which a real crystal may have lost at 300 K. Another order, even of nearly the same energy, can halve or double a heavy mass.", "Values are capped at 50 mₑ. A heavier mass is only rough, and the interpolation's noise can make it far too light.", "Coordinates of k are in the reciprocal axes of the conventional cell.", "The remaining notes are on the crystal's structure and ground state.", "r²SCAN can choose the wrong magnetic order, or give one to a crystal that really has none."], "caution": "Some of these results are doubtful; see the notes after them.", "values": {"electron_mass_mₑ": 15, "electron_masses_by_direction_mₑ": {"along [101]": 5.5, "along [10−1]": "over 50", "along b": "over 50"}, "electron_density_of_states_mass_mₑ": 14, "effective_density_of_conduction_states_at_300_K_per_cm3": 1.2e+21, "conduction_bottom_at": "near k = (0, 0.56, 0.5)", "distance_to_the_next_conduction_band_of_its_spin_eV": 3.71, "distance_to_the_conduction_bottom_of_the_other_spin_eV": 0.47, "hole_mass_mₑ": 21, "hole_masses_by_direction_mₑ": {"at 21° from [10−1]": 12, "along b": 22, "at 19° from [101]": "over 50"}, "hole_density_of_states_mass_mₑ": 12, "effective_density_of_valence_states_at_300_K_per_cm3": 1.1e+21, "valence_top_at": "near k = (0.25, 0, 0.12)", "distance_to_the_next_valence_band_of_its_spin_eV": 1.2, "distance_to_the_valence_top_of_the_other_spin_eV": 1.08}, "structure": {"cell": {"a": 5.781, "b": 9.477, "c": 5.571, "beta": 91.39}, "sites": [["Na", "2a", 0, 0, 0], ["Ba", "2b", 0, 0.3255, 0.5], ["Pd", "2a", 0, 0.6578, 0], ["F", "4c", 0.1453, 0.8067, 0.1966], ["F", "4c", 0.1595, 0.5135, 0.1958], ["F", "4c", 0.2049, 0.1458, 0.2369]], "relaxed_in": "r²SCAN", "starting_structure": "a calculated one from the Alexandria database"}, "ground_state": {"method": "r²SCAN", "program": "dft", "energy_above_hull_meV_per_atom": 44, "magnetic_order": "ferromagnetic", "kind_of_order_is_decided_in_this_method": false}, "notes_on_the_results": {"notes": ["Electrons, whose edge lies at a point near k = (0, 0.56, 0.5): 5.47 mₑ along [101], 170 along [10−1] and 190 along b, with a harmonic mean of 15.5. Their density-of-states mass, that of one band with both spins which would hold as many carriers as all their valleys do, is 13.5 mₑ. At the edge's own wavevector, the next band of its spin lies 5.56 eV higher. Among the states within 0.1 eV of the edge, that vertical distance falls to about 3.71 eV. The other spin's edge lies about 0.47 eV higher.", "Holes, whose edge lies at a point near k = (0.25, 0, 0.12): 11.6 mₑ at 21° from [10−1], 21.8 along b and 71 at 19° from [101], with a harmonic mean of 20.5. Their density-of-states mass, that of one band with both spins which would hold as many carriers as all their valleys do, is 12.3 mₑ. At the edge's own wavevector, the next band of its spin lies 1.40 eV lower. Among the states within 0.1 eV of the edge, that vertical distance falls to about 1.20 eV. The other spin's edge lies about 1.08 eV lower.", "The gap of these bands, 1.15 eV, is well under HSE06's, 2.91, so their edges may be other states than the real ones, or have other shapes.", "The remaining notes are on the crystal's structure and ground state.", "The magnetic order is undecided, since the lowest states are too close to rank with confidence.", "The gap depends on the order: in r²SCAN and on the same k-points, another state, with opposed spins and no net moment, has a gap that is 0.08 eV wider.", "Without a U, the gap in r²SCAN of a compound with moments on an open d shell can be several times too narrow."], "on_the_method": {"known_error": "We have no test on magnets or on bands as narrow as its electrons' and holes', whose masses depend strongly on the functional, and whose real carriers often hop as small polarons."}}, "run_times": {"this_property": ["r²SCAN single point with band energies, 5 runs (9 atoms, 240 k-points, spin-polarised): from 11 s (bands at 102 k-points) to 49 s (bands at 292 k-points) on 16 vCPUs, summing to 2.7 min.", "BoltzTraP2, band interpolation and Boltzmann transport (9 atoms, 3 bands, 354 irreducible k-points): 6 s on 4 vCPUs (Intel Xeon).", "Together these used 44 vCPU-minutes."]}}